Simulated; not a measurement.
{"formula": "Pd9AuZn2", "space_group": "P4/mmm", "property": "optical response and colour of a metal", "method": {"name": "r²SCAN", "program": "dft", "known_error": "In our tests on 21 metals, its reflectance near 633 nm missed the measured one by 4 percentage points in the median, but by 19 to 28 in copper, TiN and AuAl₂, and in an earlier test by 38 in VN."}, "notes": ["The spectrum is that of independent particles, without local fields or spin–orbit coupling. The free electrons' damping isn't calculated, but taken as 0.1 eV. The transitions between bands are smeared by 0.1 eV, and their lifetimes, which would smooth peaks and dips, are left out.", "A reflectance is a flat surface's at normal incidence, and the colour is that of its mirror reflection in daylight. They and ε are means over polarisations. The film is free-standing and has that mean ε, and the sunlight is AM1.5G. The sphere is far smaller than the wavelength, and a value for a range is a mean over photon energy.", "The lowest plasmon is taken as the first energy at which ε₁ rises through zero with an ε₂ under 2, or under 5 if that zero is sharp."], "values": {"unscreened_plasma_energy_of_free_electrons_eV": 4.92, "least_unscreened_plasma_energy_over_polarisations_eV": 4.65, "polarisation_of_plasmon_and_onset": "none, as they are those of the mean ε", "lowest_plasmon_eV": null, "interband_onset_eV": null, "reflectance_percent": {"450 nm": 61, "550 nm": 63, "633 nm": 66, "650 nm": 67}, "permittivity_at_633_nm": {"ε1": -11, "ε2": 17}, "interband_ε2": {"0.5 eV": 144, "0.75 eV": 54, "1 eV": 32, "1.25 eV": 26, "1.5 eV": 22, "2 eV": 16, "3 eV": 9.1, "5 eV": 5.3}, "plasmonic_quality_−ε1/ε2_at_633_nm": 0.65, "colour_CIELAB": {"L*": 84, "a*": 1, "b*": 3, "C*": 3}, "sunlight_absorbed_by_an_opaque_piece_percent": 29, "daylight_through_a_10_nm_film_percent": 26, "width_of_hyperbolic_range_eV": 0.0, "absorption_of_a_small_sphere_in_water_um2_per_um3": {"400 to 700 nm": 19, "700 to 1350 nm": 3.9}, "mean_interband_ε2_from_800_to_2500_nm": 46}, "structure": {"cell": {"a": 3.925, "c": 11.561}, "sites": [["Pd", "1a", 0, 0, 0], ["Pd", "2e", 0, 0.5, 0.5], ["Pd", "2g", 0, 0, 0.3369], ["Pd", "4i", 0, 0.5, 0.1744], ["Au", "1c", 0.5, 0.5, 0], ["Zn", "2h", 0.5, 0.5, 0.3365]], "relaxed_in": "r²SCAN", "starting_structure": "a calculated one from the Alexandria database"}, "ground_state": {"method": "r²SCAN", "program": "dft", "energy_above_hull_meV_per_atom": 18, "magnetic_order": "none"}, "notes_on_the_results": {"notes": ["The free electrons' plasma energy is 4.92 eV (5.0 across c and 4.7 along c). The mean ε₁ first rises through zero at 7.17 eV, but with an ε₂ of 2.8 that is too damped to count as a plasmon. With such a loss a zero counts only if its width is under a fifth of its energy, and this one's width is more than that energy. The mean ε has no plasmon up to 24 eV.", "The mean ε₂ of the transitions between bands is already over 1 at 0.3 eV, the lowest energy that is looked at, so no onset is given.", "The absorption of a small sphere of it in water has no strong, clear peak between 0.5 and 5 eV, but rises to 96 μm² per μm³ by 5 eV. The sphere's plasmon needs ε₁ near −3.5 and a small ε₂.", "From 7.13 eV to 7.19 eV, ε₁ is negative for one polarisation and positive for another. But to count as hyperbolic it has to be larger in size than ε₂ in both, and no such range is 0.05 eV wide. Within that stretch it comes nearest at 7.16 eV, where ε is −0.02 + 2.8i across c and 0.02 + 2.9i along c."]}, "run_times": {"this_property": ["r²SCAN single point with independent-particle optics (12 atoms, 324 k-points, 162-point k-mesh for the optics, 204 bands, k·p interpolation between the k-points): 2.6 min on 4 vCPUs (AMD EPYC)."]}}